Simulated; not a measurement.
{"formula": "Ni3Cr2O8", "space_group": "C222_1", "property": "phonon spectrum", "method": {"name": "harmonic phonons by finite displacements in r²SCAN+U", "program": "The DFT code for the forces and phonopy 4.13 for the interpolation, with our own scripts for the force constants and sums", "known_error": "In our tests of r²SCAN on magnetic insulators, mostly with a U, the highest optical frequency at Γ, without any longitudinal shift, was typically 1% from the measured one and at worst 35% (17 crystals), and the entropy, which lacks the spins' part, up to 22% too low (4)."}, "notes": ["The force constants are from frozen waves at 6 distinct wavevectors, on a superlattice that is at least 11 Å across.", "The sums over the modes are given whether or not the crystal survives to each temperature, and leave out anharmonicity, thermal expansion and the spins' part.", "The forces are those of its calculated ferrimagnetic order at 0 K.", "An instability between the calculated wavevectors could be missed, as could a weak one to a uniform strain.", "The Debye temperature is that of a Debye spectrum with the same mean frequency, and can lie far from the usual one, which rests on the sound waves.", "The dispersion's lines are in the reciprocal axes of the conventional cell, and run from Γ up to the wave that doubles the primitive cell. A point with * is interpolated, which is least sure for the lowest branches, and can make a real mode imaginary. Without the LO–TO splitting, its longitudinal modes may be too low at ζ = 0, and any interpolated point is less sure.", "Wavevectors q are in the reciprocal axes of the conventional cell. After ≡ comes the shortest equivalent one.", "The remaining notes are on the crystal's structure and ground state.", "In our tests on oxides, the gap in r²SCAN with a U missed measured ones by 0.5 eV on average, and was about as often too wide as too narrow.", "r²SCAN+U can choose the wrong magnetic order, or give one to a crystal that really has none.", "With a U, an order of the d orbitals can distort a crystal far more than it really does."], "caution": "Some of these results are doubtful; see the notes after them.", "values": {"has_imaginary_modes": false, "highest_frequency_cm-1": 887, "optical_frequencies_at_gamma_cm-1": [122, 136, 142, 145, 154, 162, 164, 171, 175, 180, 183, 186, 192, 195, 198, 212, 216, 219, 227, 229, 246, 251, 257, 265, 269, 280, 282, 291, 296, 309, 318, 324, 324, 325, 326, 326, 332, 341, 342, 351, 352, 359, 376, 381, 388, 402, 407, 414, 420, 421, 423, 432, 451, 458, 462, 462, 465, 465, 475, 608, 612, 621, 638, 718, 736, 741, 746, 768, 790, 795, 799, 804, 816, 818, 845], "frequencies_at_zone_boundary_cm-1": {"q = (0, 0, 1/2)": [71, 71, 78, 78, 130, 130, 146, 146, 154, 154, 174, 174, 179, 179, 186, 186, 197, 197, 205, 205, 230, 230, 245, 245, 253, 253, 274, 274, 290, 290, 292, 292, 313, 313, 320, 320, 330, 330, 333, 333, 336, 336, 349, 349, 366, 366, 387, 387, 393, 393, 421, 421, 430, 430, 447, 447, 457, 457, 464, 464, 469, 469, 615, 615, 628, 628, 727, 727, 756, 756, 773, 773, 798, 798, 811, 811, 843, 843], "q = (1, 0, 0) ≡ (0, 1, 0)": [84, 93, 118, 128, 131, 136, 140, 155, 159, 164, 174, 175, 181, 183, 191, 199, 200, 204, 206, 208, 219, 234, 243, 243, 243, 254, 258, 262, 263, 269, 270, 272, 299, 310, 322, 332, 333, 336, 342, 345, 349, 350, 352, 360, 366, 375, 377, 378, 405, 408, 413, 413, 420, 429, 437, 440, 453, 460, 468, 470, 481, 482, 607, 617, 624, 637, 720, 740, 748, 751, 779, 784, 791, 791, 797, 823, 835, 887], "q = (1, 0, 1/2) ≡ (0, 1, 1/2)": [105, 105, 113, 113, 130, 130, 135, 135, 169, 169, 174, 174, 182, 182, 199, 199, 206, 206, 212, 212, 226, 226, 241, 241, 244, 244, 259, 259, 268, 268, 271, 271, 309, 309, 324, 324, 336, 336, 346, 346, 351, 351, 354, 354, 361, 361, 384, 384, 390, 390, 421, 421, 428, 428, 450, 450, 458, 458, 466, 466, 475, 475, 610, 610, 633, 633, 739, 739, 746, 746, 775, 775, 789, 789, 800, 800, 872, 872], "q = (1/2, 1/2, 0)": [110, 113, 113, 116, 145, 147, 150, 152, 160, 165, 174, 176, 181, 183, 186, 188, 192, 195, 220, 220, 225, 235, 236, 241, 243, 248, 264, 266, 272, 276, 293, 299, 308, 310, 316, 317, 322, 326, 331, 335, 343, 351, 355, 363, 368, 372, 383, 396, 401, 405, 405, 421, 429, 431, 448, 448, 451, 452, 458, 460, 460, 467, 607, 614, 630, 646, 734, 740, 745, 749, 751, 769, 779, 794, 825, 826, 856, 862], "q = (1/2, 1/2, 1/2)": [120, 120, 122, 122, 134, 134, 137, 137, 159, 159, 172, 172, 187, 187, 198, 198, 201, 201, 213, 213, 226, 226, 235, 235, 248, 248, 262, 262, 278, 278, 304, 304, 310, 310, 314, 314, 325, 325, 331, 331, 346, 346, 359, 359, 368, 368, 379, 379, 404, 404, 415, 415, 437, 437, 447, 447, 454, 454, 458, 458, 464, 464, 621, 621, 630, 630, 732, 732, 752, 752, 761, 761, 782, 782, 825, 825, 862, 862]}, "dispersion_cm-1": {"(ζ, 0, 0)": {"ζ = 0": [0, 0, 0, 122, 136, 142, 145, 154, 162, 163, 171, 175, 180, 183, 186, 192, 195, 198, 212, 216, 219, 227, 229, 246, 251, 257, 265, 269, 280, 282, 291, 296, 309, 318, 324, 324, 325, 326, 326, 332, 341, 342, 351, 351, 359, 376, 381, 388, 402, 407, 414, 420, 421, 423, 432, 451, 458, 462, 462, 465, 465, 475, 608, 612, 621, 638, 718, 736, 741, 746, 768, 790, 795, 799, 804, 816, 818, 845], "ζ = 1/2*": [101, 107, 120, 124, 139, 145, 150, 153, 155, 166, 171, 178, 180, 183, 185, 189, 198, 201, 212, 227, 228, 230, 237, 238, 243, 253, 261, 268, 271, 276, 293, 300, 307, 307, 318, 320, 322, 323, 336, 337, 342, 345, 353, 364, 370, 374, 382, 396, 400, 404, 410, 423, 423, 432, 446, 447, 451, 454, 457, 459, 464, 466, 607, 613, 630, 647, 725, 739, 744, 753, 757, 772, 774, 802, 811, 833, 855, 865], "ζ = 1": [84, 93, 118, 128, 131, 136, 140, 155, 159, 164, 174, 175, 181, 183, 191, 199, 200, 204, 206, 208, 219, 234, 243, 243, 243, 254, 258, 262, 263, 269, 270, 272, 299, 310, 322, 332, 333, 336, 342, 345, 349, 350, 352, 360, 366, 375, 377, 378, 405, 408, 413, 413, 420, 429, 437, 440, 453, 460, 468, 470, 481, 482, 607, 617, 624, 637, 720, 740, 748, 751, 779, 784, 791, 791, 797, 823, 835, 887]}, "(0, ζ, 0)": {"ζ = 0": [0, 0, 0, 122, 136, 142, 145, 154, 162, 163, 171, 175, 180, 183, 186, 192, 195, 198, 212, 216, 219, 227, 229, 246, 251, 257, 265, 269, 280, 282, 291, 296, 309, 318, 324, 324, 325, 326, 326, 332, 341, 342, 351, 351, 359, 376, 381, 388, 402, 407, 414, 420, 421, 423, 432, 451, 458, 462, 462, 465, 465, 475, 608, 612, 621, 638, 718, 736, 741, 746, 768, 790, 795, 799, 804, 816, 818, 845], "ζ = 1/2*": [48, 53, 98, 135, 136, 139, 144, 150, 158, 163, 168, 173, 179, 187, 191, 191, 192, 199, 205, 211, 228, 233, 234, 241, 248, 252, 263, 269, 275, 278, 283, 287, 305, 312, 319, 323, 329, 329, 334, 342, 344, 347, 352, 353, 360, 375, 379, 387, 404, 410, 411, 420, 421, 430, 431, 445, 456, 459, 464, 466, 475, 479, 607, 616, 622, 638, 720, 743, 749, 751, 760, 792, 793, 795, 796, 820, 824, 868], "ζ = 1": [84, 93, 118, 128, 131, 136, 140, 155, 159, 164, 174, 175, 181, 183, 191, 199, 200, 204, 206, 208, 219, 234, 243, 243, 243, 254, 258, 262, 263, 269, 270, 272, 299, 310, 322, 332, 333, 336, 342, 345, 349, 350, 352, 360, 366, 375, 377, 378, 405, 408, 413, 413, 420, 429, 437, 440, 453, 460, 468, 470, 481, 482, 607, 617, 624, 637, 720, 740, 748, 751, 779, 784, 791, 791, 797, 823, 835, 887]}, "(0, 0, ζ)": {"ζ = 0": [0, 0, 0, 122, 136, 142, 145, 154, 162, 163, 171, 175, 180, 183, 186, 192, 195, 198, 212, 216, 219, 227, 229, 246, 251, 257, 265, 269, 280, 282, 291, 296, 309, 318, 324, 324, 325, 326, 326, 332, 341, 342, 351, 351, 359, 376, 381, 388, 402, 407, 414, 420, 421, 423, 432, 451, 458, 462, 462, 465, 465, 475, 608, 612, 621, 638, 718, 736, 741, 746, 768, 790, 795, 799, 804, 816, 818, 845], "ζ = 1/4*": [37, 39, 68, 103, 112, 146, 150, 156, 157, 163, 171, 175, 177, 185, 187, 190, 196, 197, 201, 214, 220, 231, 233, 248, 250, 262, 267, 270, 281, 287, 293, 297, 310, 315, 321, 323, 328, 329, 329, 331, 339, 340, 350, 353, 357, 377, 379, 389, 398, 398, 420, 421, 425, 425, 439, 448, 458, 460, 463, 464, 466, 473, 612, 612, 625, 633, 721, 732, 747, 755, 767, 783, 797, 798, 811, 813, 822, 851], "ζ = 1/2": [71, 71, 78, 78, 130, 130, 146, 146, 154, 154, 174, 174, 179, 179, 186, 186, 197, 197, 205, 205, 230, 230, 245, 245, 253, 253, 274, 274, 290, 290, 292, 292, 313, 313, 320, 320, 330, 330, 333, 333, 336, 336, 349, 349, 366, 366, 387, 387, 393, 393, 421, 421, 430, 430, 447, 447, 457, 457, 464, 464, 469, 469, 615, 615, 628, 628, 727, 727, 756, 756, 773, 773, 798, 798, 811, 811, 843, 843]}}, "density_of_states": {"bin_width_cm-1": 50, "percent_of_modes": [0, 2, 7, 13, 10, 9, 13, 9, 9, 8, 0, 0, 5, 0, 4, 6, 3, 2]}, "mean_frequency_cm-1": 383, "mean_frequency_by_element_cm-1": {"Ni": 218, "Cr": 383, "O": 445}, "debye_temperature_of_the_mean_frequency_K": 735, "widest_gap_cm-1": 125, "branch_groups": [{"branches": 62, "range_cm-1": [0, 482], "kinetic_energy_percent": {"O": 57, "Ni": 29, "Cr": 14}}, {"branches": 4, "range_cm-1": [607, 647], "kinetic_energy_percent": {"O": 82, "Cr": 17}}, {"branches": 12, "range_cm-1": [718, 887], "kinetic_energy_percent": {"O": 77, "Cr": 23}}], "zero_point_energy_meV_per_atom": 71.2, "vibrational_free_energy_meV_per_atom": {"50 K": 71, "100 K": 70, "200 K": 63, "298 K": 49, "600 K": -31, "1000 K": -190}, "vibrational_entropy_J_per_K_mol_atoms": {"50 K": 0.6, "100 K": 3.3, "200 K": 10.7, "298 K": 17.3, "600 K": 32.1, "1000 K": 44.1}, "isochoric_heat_capacity_J_per_K_mol_atoms": {"50 K": 1.8, "100 K": 6.8, "200 K": 14.6, "298 K": 18.6, "600 K": 22.9, "1000 K": 24.2}, "isochoric_specific_heat_at_298_K_J_per_g_K": 0.592, "mean_on_site_force_constant_N_per_m": {"Ni": 191, "Cr": 648, "O": 224}, "rms_displacement_along_one_axis_at_298_K_Å": {"Ni": 0.069, "Cr": 0.061, "O": 0.078}, "rms_displacement_along_one_axis_at_0_K_Å": {"Ni": 0.04, "Cr": 0.036, "O": 0.055}, "rms_displacement_by_axis_at_298_K_Å": {"Ni": {"a": 0.067, "b": 0.071, "c": 0.068}, "Cr": {"a": 0.063, "b": 0.059, "c": 0.061}, "O": {"a": 0.077, "b": 0.079, "c": 0.078}}}, "structure": {"cell": {"a": 5.897, "b": 11.343, "c": 8.143}, "sites": [["Ni", "4a", 0.242, 0, 0], ["Ni", "4b", 0, 0.1321, 0.25], ["Ni", "4b", 0, 0.6268, 0.25], ["Cr", "8c", 0.248, 0.374, 0.1195], ["O", "8c", 0.0152, 0.3824, 0.001], ["O", "8c", 0.0169, 0.1192, 0.4991], ["O", "8c", 0.2428, 0.2509, 0.7336], ["O", "8c", 0.2478, 0.0002, 0.7516]], "relaxed_in": "r²SCAN+U (U = 2.4 eV on Ni and 1 eV on Cr)", "starting_structure": "a guess, made by putting other elements into another crystal's structure, and relaxing or resizing it with learned potentials"}, "ground_state": {"method": "r²SCAN+U", "program": "dft", "energy_above_hull_meV_per_atom": 67, "magnetic_order": "ferrimagnetic", "kind_of_order_is_decided_in_this_method": false}, "notes_on_the_results": {"notes": ["With so small a gap the electrons are smeared by 0.15 eV, as a metal's are, which can put some of them across it.", "The band gap in r²SCAN+U is too small for Born charges, so the LO–TO splitting is left out near Γ, and the top of each band of modes may be too low. So may the highest frequency, and any gap between the bands may be too wide or not be real.", "The zone's boundary is listed only where a wave doubles the cell. The softest mode there has 47% of its kinetic energy on Ni, 29% on O and 24% on Cr, and moves the atoms mostly along b.", "Its d or f orbitals are ordered, and how its modes split depends on which of their states the search found.", "The remaining notes are on the crystal's structure and ground state.", "The crystal's relaxation began in space group Cmce with 26 atoms in the primitive cell, and didn't keep that symmetry.", "The magnetic order is undecided, since the lowest states are too close to rank with confidence."]}, "run_times": {"this_property": ["r²SCAN+U single point, 182 runs (spin-polarised): from 61 s (26 atoms, 192 k-points) to 9.7 min (52 atoms, 96 k-points) on 16 vCPUs, summing to 17 h.", "phonopy, phonon spectrum and thermal properties from given force constants (26 atoms): 3 s on 4 vCPUs (Intel Xeon).", "phonopy, phonon density of states from given force constants (26 atoms): 2 s on 4 vCPUs (Intel Xeon).", "phonopy, phonon dispersion from given force constants (26 atoms): 1 s on 4 vCPUs (Intel Xeon).", "Together these used 270 vCPU-hours."]}}